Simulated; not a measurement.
{"formula": "NiI2", "space_group": "R-3m", "property": "the electronic and static permittivities, Born charges and optical vibrations at Γ", "method": {"name": "the dielectric response, starting from the crystal as relaxed in r²SCAN+D4", "program": "our DFT code", "run_in": "PBEsol+U", "as_run": ["Perturbation theory here doesn't take r²SCAN+D4 with spin, so the crystal was relaxed again in PBEsol+U, with a U of 6.2 eV on Ni. Its cell is then 0.5% smaller, and its gap on the k-mesh is 1.28 eV."], "in_general": "Perturbation theory gives the electronic permittivity and Born charges, without dispersion corrections. Where it can't take the ground state's functional, the crystal is relaxed in another. Harmonic vibrations give the ions' part. Against measurements, r²SCAN's electronic permittivity was typically 5% off (HSE06's 2%), at worst 31% high or 66% low, and the top frequency 3%. Across 120 crystals, r²SCAN's static permittivity was typically 4% off below 20, and 21% above. Our DFT code gives the electrons' response and force constants. A repeat uses VASP. Our own scripts take slopes where VASP gives only forces or Berry phases, impose symmetry and sum rules, find the modes, and apply Gonze and Lee's formulas.", "caveats": ["In our tests on other crystals, without a U, PBEsol's electronic permittivity was typically 10% above measurement, and more at narrow gaps."]}, "notes": ["Our DFT code calculated the response to a field and the vibrations at Γ by perturbation theory in PBEsol+U, for the relaxed crystal, in its magnetic order."], "structure": {"cell": {"a": 3.939, "c": 19.931}, "sites": [["Ni", "3a", 0, 0, 0], ["I", "6c", 0, 0, 0.2565]], "relaxed_in": "r²SCAN+D4", "starting_structure": "a calculated one from the Materials Project"}, "values": {"electronic_permittivity": 6.46, "static_permittivity": 7.9, "refractive_index": 2.543, "birefringence": 0.38, "lowest_optical_vibration_at_Γ_in_cm⁻¹": 68, "highest_vibration_at_Γ_without_the_longitudinal_shift_in_cm⁻¹": 186, "highest_vibration_at_Γ_with_the_longitudinal_shift_in_cm⁻¹": 189}, "notes_on_the_results": {"notes": ["Perturbation theory here doesn't take r²SCAN+D4 with spin, so the crystal was relaxed again in PBEsol+U, with a U of 6.2 eV on Ni. Its cell is then 0.5% smaller, and its gap on the k-mesh is 1.28 eV. In our tests on other crystals, without a U, PBEsol's electronic permittivity was typically 10% above measurement, and more at narrow gaps.", "Electronic permittivity ε∞, with the ions held: 7.09 in the plane of a and b and 5.21 along c, with a mean of 6.46. Well below the gap and above the vibrations, the mean gives a refractive index of 2.543, and the birefringence is 0.380, with the lower index for a field along c.", "Born charges in e, as means over directions: Ni +1.61 (principal values +0.77, +2.02 and +2.02), I −0.80 (principal values −1.01, −1.01 and −0.38).", "Static permittivity, with the ions free and the cell held: 9.07 in the plane of a and b and 5.41 along c, with a mean of 7.85. Of the 1.39 that the ions add to the mean, 1.32 comes from the vibration at 155 cm⁻¹ (kinetic energy 81% Ni and 19% I). The polar vibrations' mean frequency, weighted by what each adds and taken over inverse squares, is 156 cm⁻¹.", "Optical vibrations at Γ, without the longitudinal shift, in cm⁻¹: 68 (×2), 122, 155* (×2), 186*. Those marked * are infrared-active. The lowest one's kinetic energy is 100% I, and the highest one's 81% Ni and 19% I. With the field that a long polar wave brings, the highest frequency in any direction is 189 cm⁻¹."]}, "run_times": {"this_calculation": ["Our DFT code, PBEsol+U single point (6 atoms, 64 k-points, spin-polarised): 8 s on 4 vCPUs (AMD EPYC).", "Our DFT code, PBEsol+U relaxation, 2 runs (6 atoms, spin-polarised): 17 s (64 k-points, 7 steps) and 25 s (256 k-points, 4 steps) on 4 vCPUs (AMD EPYC).", "Our DFT code, PBEsol+U single point with band energies, 5 runs (6 atoms, 256 k-points, spin-polarised): from 11 s (bands at 24 k-points) to 29 s (bands at 53 k-points) on 4 vCPUs (AMD EPYC), summing to 93 s.", "Our DFT code, PBEsol+U DFPT Γ-point phonons, permittivity and Born charges with their ground state (6 atoms, 128 k-points, 128-point k-mesh for the field's response in a reduced basis, spin-polarised): 6.0 min on 16 vCPUs (AMD EPYC).", "Together these used 1.8 vCPU-hours."]}}